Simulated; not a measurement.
{"formula": "V2GeN", "space_group": "R-3m", "property": "altermagnetism and spin splitting", "method": {"name": "r²SCAN", "program": "dft", "known_error": "Its classing of a given order agreed with a second analysis for all 137 antiferromagnets in our tests, so it is as sure as the calculated order and structure."}, "notes": ["In the calculated order, spins are opposed in all of the V–V pairs at 2.72 Å and in none at 3.01 Å. The real crystal's pattern can be another.", "The remaining notes are on the crystal's structure and ground state.", "r²SCAN can give a metal moments that are too large, or that the real one lacks, and can choose the wrong order."], "values": {"is_altermagnet": false, "largest_spin_moment_within_a_sphere_μB": 1.2}, "structure": {"cell": {"a": 3.007, "c": 18.588}, "sites": [["V", "6c", 0, 0, 0.2229], ["Ge", "3a", 0, 0, 0], ["N", "3b", 0, 0, 0.5]], "relaxed_in": "r²SCAN", "starting_structure": "a calculated one from the Alexandria database"}, "ground_state": {"method": "r²SCAN", "program": "dft", "energy_above_hull_meV_per_atom": 67, "magnetic_order": "antiferromagnetic"}, "notes_on_the_results": {"notes": ["It isn't an altermagnet, since a translation takes one spin's atoms to the other's, which makes the two spins' bands the same at every k-point. None of the orders that were searched is one.", "The remaining notes are on the crystal's structure and ground state.", "The crystal's relaxation began in space group C2/m with 4 atoms in the primitive cell, and ended within 0.03 Å of the higher symmetry of space group R-3m.", "Another structure of this formula, one from OQMD in space group P6_3/mmc, lies 19 meV per atom below the crystal."]}}